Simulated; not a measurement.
{"conductor": "WSi2 (C11b)", "space_group": "I4/mmm (139)", "shape": "a free-standing wire along [100]", "atoms_in_the_bare_cut's_repeat": "W17Si34", "nominal_diameter_nm_at_r²SCAN's_lattice": 1.65, "series": ["The wires of WSi2 (C11b) along [100]"], "about": "The ballistic conductance counts the channels that are open along the current, with the atoms at rest. It's the most that this perfect periodic structure could pass, with ideal contacts, and isn't a resistivity: a real line conducts far less once it's longer than a mean free path, and roughness can scatter its surface's states most.", "method": "Plane-wave PAW DFT in VASP, in r²SCAN, PBEsol, RPBE and PBEsol+SOC, at 450 eV, with the datasets Si and W_sv, about 11 Å of vacuum and no dipole correction. The structure is r²SCAN's, and in PBEsol and RPBE it's scaled evenly to that method's own bulk volume, without being relaxed again. PBEsol+SOC adds spin–orbit coupling to PBEsol's converged potential, without further self-consistency. The self-consistent run, which gives the work function, has a Gaussian smearing of 0.06 eV, and k-points that span 60 Å or more. In its fixed potential we took the bands and their slopes at 75 k-points in r²SCAN, on a mesh that is 3 times as fine near the Fermi level. Our own script then continued each level linearly across its cell of that mesh, found the chemical potential at 300 K, and averaged the number of open channels over the electrons' energies. The bulk's values are calculated likewise, along the same direction. The nominal diameter and cross-section are those of a cylinder that holds the conductor's atoms at the bulk's mean volume for an atom. The excess energy is at 0 K, over as much of the bulk crystal as its atoms make. 1 fΩ m² is 10⁻¹⁵ Ω m², and one quantum is 77.5 µS.", "structure_found_by": "Of the round cuts of about this diameter through the crystal, we took the one that breaks the fewest bonds for its girth and keeps near the formula, by a count of bonds and not by DFT. It keeps r²SCAN's bulk lattice along its axis, in the shortest repeat. PBEsol relaxed all its atoms, both as cut and from a shaken start with no symmetry. The shaken one ended no lower, to within 13 meV, so r²SCAN then relaxed the other. Longer repeats and other packings weren't searched, so it needn't be the lowest form, and a real wire might reconstruct or break up. r²SCAN's relaxation has 0.1 eV of smearing, and k-points that span 40 Å or more. With those it also tried a start with parallel moments and one with mixed signs. The cell is 0.032 eV lower with moments, so it was relaxed again with them, and the other methods start from those. Each method's final run also started from larger moments, whose state is taken, with no further relaxation, if it's over 3 meV lower. Another magnetic order may be lower still.", "tests": "Our sums gave free electrons' exact conductance within 1% in one, two and three dimensions, but they can miscount at a node or a small gap, usually upwards, unless the mesh there is very fine. Several metals' bulk conductances are within about 1% of those that a second code, our DFT code, gave by another method, and CoSi's and CuAl2's within 3%. A finer mesh moved most tested bulks' by at most about 1%. In six wires, of Cu, Ru, Mo, NiAl, CoSi and NbAs, a cutoff of 600 eV, 5 Å more vacuum or denser k-points in the self-consistent run moved r²SCAN's conductance by at most 1.3%, its excess energy by 0.2% and its work function by 0.09 eV (2%). Two other settings matter more. ", "lab_check": "The conductance hasn't been checked against measurements. The work functions missed our check, on 24 clean faces of ten elements, in films of 1.5 nm or more, against Derry, Kern and Worth's recommended values (as arXiv:1902.07811 quotes them). On average r²SCAN's were 0.28 eV (5.9%) off, PBEsol's 0.20 eV (4.2%) and RPBE's 0.41 eV (8.7%), mostly too low, where our mark was 5%. Their changes between faces were 38 to 43% off, against a mark of 35%, though about 89% had the right sign.", "doubts": ["Some of these results are doubtful; see the notes after them."], "results": {"r²SCAN": {"ballistic_conductance_along": {"[100]": {"in_quanta_of_2e2_over_h": 8.46, "per_area_of_the_cross_section_per_fOhm_m2": 0.308, "the_bulk's_per_fOhm_m2": 0.129, "over_the_bulk's": 2.39, "quanta_with_the_chemical_potential_shifted_by_eV": {"-0.2": 9.3, "-0.1": 9.22, "+0.1": 8.81, "+0.2": 7.04}, "percent_in_the_up_spin": 44, "conductivity_over_the_bulk's_if_all_states_had_one_lifetime": 0.84}}, "density_of_states_at_the_chemical_potential_per_eV_and_atom_of_the_conductor": 0.385, "the_bulk's_density_of_states": 0.0638, "work_function_eV": 4.62, "excess_energy_eV_per_atom": 0.555, "excess_energy_per_nominal_surface_J_m2": 2.73, "moments_in_the_atoms'_spheres_muB": {"least": -0.02, "most": 0.47, "sum": 1.3}}, "PBEsol": {"lengths_scaled_by": 0.9988, "ballistic_conductance_along": {"[100]": {"in_quanta_of_2e2_over_h": 9.39, "per_area_of_the_cross_section_per_fOhm_m2": 0.342, "the_bulk's_per_fOhm_m2": 0.136, "over_the_bulk's": 2.52, "quanta_with_the_chemical_potential_shifted_by_eV": {"-0.2": 10.3, "-0.1": 11.2, "+0.1": 6.21, "+0.2": 7.25}, "conductivity_over_the_bulk's_if_all_states_had_one_lifetime": 0.748}}, "density_of_states_at_the_chemical_potential_per_eV_and_atom_of_the_conductor": 0.575, "the_bulk's_density_of_states": 0.073, "work_function_eV": 4.62, "excess_energy_eV_per_atom": 0.583, "excess_energy_per_nominal_surface_J_m2": 2.87, "moments_in_the_atoms'_spheres_muB": "none"}, "RPBE": {"lengths_scaled_by": 1.0097, "ballistic_conductance_along": {"[100]": {"in_quanta_of_2e2_over_h": 9.46, "per_area_of_the_cross_section_per_fOhm_m2": 0.337, "the_bulk's_per_fOhm_m2": 0.131, "over_the_bulk's": 2.58, "quanta_with_the_chemical_potential_shifted_by_eV": {"-0.2": 10.9, "-0.1": 11.1, "+0.1": 5.89, "+0.2": 6.94}, "percent_in_the_up_spin": 46, "conductivity_over_the_bulk's_if_all_states_had_one_lifetime": 0.772}}, "density_of_states_at_the_chemical_potential_per_eV_and_atom_of_the_conductor": 0.604, "the_bulk's_density_of_states": 0.0739, "work_function_eV": 4.46, "excess_energy_eV_per_atom": 0.492, "excess_energy_per_nominal_surface_J_m2": 2.37, "moments_in_the_atoms'_spheres_muB": {"least": 0.0, "most": 0.09, "sum": 0.2}}, "PBEsol+SOC": {"lengths_scaled_by": 0.9988, "ballistic_conductance_along": {"[100]": {"in_quanta_of_2e2_over_h": 8.54, "per_area_of_the_cross_section_per_fOhm_m2": 0.311, "the_bulk's_per_fOhm_m2": 0.131, "over_the_bulk's": 2.37, "quanta_with_the_chemical_potential_shifted_by_eV": {"-0.2": 9.24, "-0.1": 9.43, "+0.1": 6.24, "+0.2": 6.21}, "conductivity_over_the_bulk's_if_all_states_had_one_lifetime": 0.63}}, "density_of_states_at_the_chemical_potential_per_eV_and_atom_of_the_conductor": 0.566, "the_bulk's_density_of_states": 0.073}}, "agreement_on_the_conductance_per_area": {"[100]": {"range_across_methods_as_percent_of_their_mean": 11, "it_is": "above the bulk's in every method"}}, "inside_the_wire": {"about": "In r²SCAN. The shares of the conductance along [100] weigh each state by its projections on the atoms' spheres, which favour d orbitals.", "a_bond_joins_atoms_of_the_ideal_cut_within_A": 3.13, "percent_of_the_bulk's_bonds_lost": 16, "mean_change_in_a_bond's_length_percent": -0.7, "widest_distance_across_between_nuclei_A": 15.9, "percent_of_atoms_that_lost_a_bond": 45, "percent_of_the_conductance_on_those": 70}, "structure_in_r²SCAN": {"repeat_A": [[3.2138, 0.0, 0.0]], "currents'_directions": {"[100]": [1.0, 0.0, 0.0]}, "atoms_A": [["Si", 0.0, 7.268, 10.787], ["Si", 1.607, 5.676, 12.102], ["W", 0.0, 7.274, 13.421], ["Si", 1.607, 8.865, 12.103], ["W", 1.607, 5.686, 9.489], ["Si", 0.0, 4.083, 10.767], ["W", 1.607, 8.823, 9.488], ["Si", 1.607, 5.676, 14.72], ["W", 0.0, 4.113, 13.38], ["Si", 1.607, 8.872, 14.716], ["Si", 0.0, 7.271, 8.168], ["Si", 0.0, 10.449, 10.782], ["W", 0.0, 10.429, 13.383], ["Si", 0.0, 7.273, 16.033], ["Si", 1.607, 2.498, 12.08], ["Si", 0.0, 4.063, 8.181], ["W", 1.607, 2.479, 9.444], ["Si", 1.607, 5.662, 6.892], ["Si", 0.0, 10.465, 8.19], ["Si", 0.0, 4.049, 15.979], ["Si", 1.607, 12.101, 12.033], ["Si", 1.607, 8.879, 6.89], ["Si", 1.607, 2.477, 14.681], ["Si", 0.0, 10.507, 15.95], ["W", 1.607, 5.649, 17.305], ["W", 1.607, 11.984, 9.476], ["W", 1.607, 8.909, 17.297], ["Si", 1.607, 12.117, 14.647], ["Si", 0.0, 0.822, 10.833], ["W", 0.0, 7.276, 5.558], ["W", 0.0, 0.964, 13.387], ["Si", 1.607, 2.537, 6.87], ["W", 0.0, 4.115, 5.677], ["Si", 0.0, 7.282, 18.532], ["Si", 0.0, 13.645, 10.768], ["Si", 0.0, 0.787, 8.246], ["W", 0.0, 13.523, 13.331], ["W", 1.607, 2.479, 17.172], ["Si", 1.607, 11.998, 6.926], ["W", 0.0, 10.447, 5.691], ["Si", 0.0, 0.926, 15.948], ["Si", 0.0, 3.956, 18.472], ["Si", 1.607, 5.595, 4.385], ["W", 1.607, 12.064, 17.166], ["Si", 1.607, -0.697, 12.108], ["Si", 0.0, 13.823, 8.353], ["Si", 0.0, 10.592, 18.438], ["Si", 1.607, 8.975, 4.392], ["W", 1.607, -0.612, 9.643], ["Si", 0.0, 13.598, 15.887], ["Si", 1.607, -0.89, 14.507]], "their_moments_muB": [0.0, 0.0, 0.0, 0.0, 0.01, 0.0, 0.01, 0.0, 0.02, 0.0, 0.0, 0.0, 0.05, 0.0, 0.0, 0.0, 0.05, 0.0, 0.0, 0.0, -0.01, 0.0, 0.0, 0.0, 0.01, 0.04, 0.04, 0.0, -0.01, 0.01, 0.04, 0.0, 0.04, 0.01, 0.0, 0.01, 0.44, 0.02, 0.0, 0.03, 0.0, 0.0, 0.01, 0.16, 0.0, 0.0, 0.03, 0.01, 0.25, -0.02, 0.0]}, "notes_on_the_results": {"doubts": ["It has moments in r²SCAN, unlike the bulk in these runs. r²SCAN tends to overestimate a metal's moments, so they may be too large or spurious.", "The methods differ by over half on the largest moment, which is part of their spread."]}, "run_times": ["r²SCAN relaxation of a bulk crystal, in VASP, 2 runs (3 atoms): 59 to 133 s each on 16 vCPUs (AMD EPYC, Intel Xeon).", "r²SCAN bands of a bulk crystal, in VASP (3 atoms): 1,541 s on 32 vCPUs (Intel Xeon).", "PBEsol relaxation of a bulk crystal, in VASP, 2 runs (3 atoms): 16 to 63 s each on 16 vCPUs (AMD EPYC, Intel Xeon).", "PBEsol bands of a bulk crystal, in VASP (3 atoms): 377 s on 32 vCPUs (Intel Xeon).", "RPBE relaxation of a bulk crystal, in VASP, 2 runs (3 atoms): 25 to 100 s each on 16 vCPUs (AMD EPYC, Intel Xeon).", "RPBE bands of a bulk crystal, in VASP (3 atoms): 729 s on 32 vCPUs (AMD EPYC).", "PBEsol bands with spin–orbit coupling of a bulk crystal, in VASP (3 atoms): 2,118 s on 32 vCPUs (Intel Xeon).", "PBEsol relaxation of a wire, in VASP, 2 runs (51 atoms): 2,563 to 3,810 s each on 32 vCPUs (Intel Xeon).", "r²SCAN relaxation of a wire, in VASP, 2 runs (51 atoms): 3,076 to 5,624 s each on 32 vCPUs (AMD EPYC).", "r²SCAN single point of a wire, in VASP, 3 runs (51 atoms): 2,496 to 4,449 s each on 32 vCPUs (AMD EPYC).", "r²SCAN bands of a wire, in VASP (51 atoms): 17,209 s on 32 vCPUs (AMD EPYC).", "r²SCAN single point of a bulk crystal, in VASP (3 atoms): 231 s on 16 vCPUs (AMD EPYC).", "PBEsol bands of a wire, in VASP (51 atoms): 9,296 s on 32 vCPUs (AMD EPYC).", "PBEsol single point of a wire, in VASP (51 atoms): 1,359 s on 32 vCPUs (Intel Xeon).", "PBEsol single point of a bulk crystal, in VASP (3 atoms): 91 s on 16 vCPUs (Intel Xeon).", "RPBE bands of a wire, in VASP (51 atoms): 11,692 s on 32 vCPUs (Intel Xeon).", "RPBE single point of a wire, in VASP (51 atoms): 2,316 s on 32 vCPUs (AMD EPYC).", "RPBE single point of a bulk crystal, in VASP (3 atoms): 87 s on 16 vCPUs (Intel Xeon).", "PBEsol bands with spin–orbit coupling of a wire, in VASP (51 atoms): 27,925 s on 32 vCPUs (AMD EPYC)."]}